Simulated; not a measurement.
{"material": "amorphous SiO₂/largely crystalline HfO₂ with an oxide layer of 50% Bi and 50% Sn, at 3.6×10¹⁴ cations/cm²", "family": "thinner and thicker dipole layers between amorphous silica and largely crystalline hafnia", "design": {"dopant": "Bi", "codopant": "Sn", "share": 50, "cations": 4}, "added_cations_1e14_per_cm2": {"Bi": 1.81, "Sn": 1.81}, "method": "Learned potentials made this structure. NEP89 quenched the two films, and PET-MAD relaxed them, and then, with every mass set to 25 u, melted the middle of the stack at 5000 K, held it at 3200 K for 4.5 ps, cooled it to 1400 K in 9 ps and then to 100 K, and relaxed it. r²SCAN at 500 eV (PAW, Γ point, dipole correction) then relaxed it for up to 12 steps, towards 0.12 eV/Å. Atoms tagged 0 stayed where the potentials put them, and those tagged 2 moved as one body. The undoped stacks' and crystalline oxides' values were calculated beforehand in the DFT code, with the same PAW files. A threshold shift is the vacuum step of a blank, which is the same stack with a layer of HfO₂, less this stack's. The blank's layer has as many cations as this one. What HSE06 adds to the blank is taken from a blank with eight. No cell was tested for whether bonds still join the silica to the hafnia.", "check_against_measurements": "At this dose the method failed its check. With La, Al and Y, mean shifts from the blank were 0.165 V off, where predicting no shift gives 0.166, though the three came out in the measured order. From the stack with no layer, which wasn't the check's zero, they were 0.05 V off. The measured values were interpolated or scaled from other doses, and the other elements and quantities are unchecked at this one. No measured shift was compared for Bi. No measured shift was compared for Sn.", "limits": "There is no silicon channel, gate metal or fixed charge, and the layer was put at the interface by hand. The potentials have no explicit long-range electrostatics. PET-MAD's energies favour large dipoles more than r²SCAN's do, so it probably exaggerates differences between layers. The slab's free faces can set its gap. The melt's height is fixed by an assumed volume for each oxide, which the added thickness mostly repeats.", "note": "This is one small glass. Its step scatters from glass to glass by 0.6 to 1.2 V, depending on the layer, so only the mean of many is a prediction. A state's shares are as the DFT code divides it among the atoms, and another division would give other shares.", "zero_of_the_shifts": "The blank only adds HfO₂ to HfO₂, which should shift nothing, yet its vacuum step lies 0.21 ± 0.05 V from that of the stack with no layer, for an unknown cause. So the zero of these shifts is unsure by about that much, and those from the blank were mostly more negative than the measured ones. This layer's mean shift is negative from the blank and positive from the stack with no layer, so the calculation doesn't show which way it moves a threshold.", "threshold_shift_of_all_cells_V": {"mean": -0.192, "standard_error": 0.061, "cells": 123, "mean_from_the_stack_with_no_layer": 0.01}, "r2SCAN": {"vacuum_step_hafnia_less_silica_eV": -0.448, "slab_gap_eV": 2.262, "highest_filled_state_shares": {"Si": 0.01, "O": 0.8, "Hf": 0.04, "Bi": 0.15, "Sn": 0.0}, "lowest_empty_state_shares": {"Si": 0.05, "O": 0.56, "Hf": 0.02, "Bi": 0.0, "Sn": 0.37}, "threshold_shift_V": -0.704, "largest_force_left_eV_per_angstrom": 0.11, "dopants": {"Bi": {"effective_coordination_number": 3.65, "oxygen_bond_angstrom": 2.186, "share_of_its_oxygens_on_Si": 0.71, "share_of_its_oxygens_on_Hf": 0.29}, "Sn": {"effective_coordination_number": 3.92, "oxygen_bond_angstrom": 1.978, "share_of_its_oxygens_on_Si": 0.71, "share_of_its_oxygens_on_Hf": 0.14}}, "Si_O_Si_bridges": 38, "oxygens_on_one_Si": 20, "O_O_bonds": 0}, "structure_from_the_learned_potentials": {"cell_angstrom": [10.5, 10.5, 28.0], "elements": "Si O O O O Si O Si O O O O O O O O Si O O O O Si Si O Si Si Si Si O O O O O O O O O Si O O O Si Si O O O Si O Si Si Si Si O O Si O O O O O O O Si Si O O Si Si O Si O O Hf O O O Hf O O Hf O Hf Hf Hf O O O Hf Hf Hf O O O O O O O O O O O Hf O Hf Hf O O O Hf Hf O Hf O Hf O O O O O Hf Hf O O O O O Hf O O O O Hf Hf O Hf O O O O O O O Hf Hf O O O Bi O Bi Sn Sn O O O", "tags": "11111001100110100000000001110111011111111100100110011011011010110000000121211111112121121212121212212222112111111121222221222111221221112222122211111111111", "positions_angstrom": [[2.622, 10.405, 11.234], [6.432, 8.696, 12.482], [0.525, 1.445, 16.627], [2.559, 9.521, 12.533], [4.098, 10.307, 10.572], [8.188, 0.898, 6.892], [1.486, 5.811, 5.243], [5.038, 10.426, 15.17], [0.772, 7.953, 10.537], [5.612, 6.841, 7.24], [10.018, 4.666, 8.502], [1.812, 6.824, 12.595], [8.198, 0.554, 12.606], [2.063, 1.444, 7.863], [8.917, 9.112, 10.29], [3.98, 1.221, 5.914], [5.26, 0.381, 6.485], [0.76, 6.857, 7.558], [5.217, 0.581, 8.086], [10.128, 4.132, 5.996], [8.543, 2.496, 7.219], [6.962, 6.324, 8.038], [1.515, 7.2, 6.152], [6.756, 0.891, 6.08], [4.861, 9.972, 9.194], [1.908, 6.84, 10.965], [0.675, 1.881, 11.323], [9.818, 1.258, 15.591], [9.312, 0.175, 5.918], [5.703, 3.168, 13.374], [9.176, 6.688, 11.618], [3.573, 4.441, 13.523], [3.102, 7.544, 6.366], [2.415, 1.629, 11.526], [0.934, 4.711, 17.514], [6.297, 9.252, 15.159], [6.323, 9.497, 9.855], [2.278, 4.556, 14.548], [1.681, 10.25, 9.936], [0.224, 1.747, 9.748], [6.398, 5.707, 9.413], [6.162, 8.04, 13.947], [1.259, 4.335, 5.956], [4.125, 8.691, 8.501], [1.503, 5.63, 9.898], [7.865, 5.227, 7.173], [2.407, 1.551, 6.233], [9.819, 8.848, 12.659], [9.582, 10.398, 13.054], [0.943, 5.465, 8.379], [9.067, 4.085, 7.251], [7.782, 9.15, 9.165], [0.804, 4.605, 13.847], [0.387, 9.993, 7.782], [9.806, 8.098, 11.185], [5.615, 0.656, 16.511], [1.448, 0.438, 5.537], [4.109, 4.059, 10.692], [9.763, 2.452, 14.516], [7.754, 7.709, 8.471], [0.019, 3.164, 11.975], [8.077, 10.421, 8.237], [10.039, 3.651, 13.477], [5.255, 4.663, 13.831], [0.643, 8.482, 5.6], [5.111, 9.277, 6.161], [0.287, 9.986, 6.159], [4.492, 8.036, 7.044], [2.027, 2.975, 5.499], [0.948, 0.635, 8.783], [1.867, 4.512, 7.459], [5.661, 4.992, 15.326], [8.407, 9.708, 21.219], [2.427, 6.038, 15.235], [4.526, 9.701, 22.705], [3.547, 4.379, 17.274], [9.791, 8.117, 18.555], [5.93, 9.517, 18.446], [8.762, 4.603, 13.466], [2.678, 8.109, 14.036], [3.374, 6.23, 19.149], [7.385, 9.882, 17.137], [0.572, 0.946, 22.316], [2.089, 2.806, 17.385], [7.292, 0.959, 20.935], [5.846, 6.098, 18.328], [3.574, 9.801, 15.31], [5.824, 0.954, 22.329], [2.367, 6.113, 17.305], [3.164, 6.192, 21.224], [8.477, 8.247, 16.988], [1.717, 9.694, 22.743], [8.574, 4.388, 16.955], [4.526, 6.195, 22.706], [3.576, 7.852, 17.087], [1.719, 6.191, 22.743], [1.399, 8.648, 15.425], [6.972, 6.207, 22.757], [1.722, 2.692, 22.742], [0.544, 9.88, 18.304], [4.576, 4.451, 20.741], [0.574, 7.944, 22.32], [4.572, 0.949, 20.744], [0.574, 4.444, 22.319], [4.985, 5.774, 10.794], [3.396, 2.672, 19.132], [4.529, 2.703, 22.698], [5.135, 0.592, 13.675], [9.92, 1.092, 18.582], [2.194, 9.449, 17.08], [4.626, 7.595, 14.072], [4.64, 0.947, 18.508], [1.019, 7.483, 17.857], [9.719, 4.329, 18.557], [9.819, 0.958, 20.732], [5.832, 2.577, 18.453], [9.824, 7.952, 20.736], [4.577, 7.943, 20.747], [9.777, 9.707, 22.69], [5.823, 4.454, 22.331], [8.41, 6.207, 21.224], [9.775, 10.432, 14.656], [7.294, 7.955, 20.939], [6.972, 2.705, 22.751], [6.969, 9.705, 22.748], [8.549, 9.877, 19.004], [4.885, 4.253, 18.7], [0.65, 2.643, 18.844], [2.046, 0.944, 20.928], [9.778, 6.202, 22.697], [8.64, 2.66, 19.144], [8.408, 2.708, 21.22], [3.162, 9.695, 21.226], [8.988, 6.24, 19.055], [4.72, 7.868, 18.708], [8.643, 0.965, 16.74], [9.821, 4.456, 20.735], [2.05, 7.942, 20.934], [7.294, 4.461, 20.94], [2.046, 4.443, 20.929], [2.235, 3.214, 15.403], [9.78, 2.704, 22.692], [5.825, 7.951, 22.333], [3.162, 2.695, 21.221], [3.005, 0.929, 17.324], [3.493, 7.062, 10.647], [5.698, 5.649, 12.598], [9.434, 6.578, 13.714], [7.394, 7.066, 14.295], [7.233, 5.919, 16.517], [6.36, 0.11, 12.149], [4.42, 2.651, 11.986], [0.259, 0.626, 12.22], [3.424, 9.573, 19.069], [5.792, 1.598, 11.04]]}, "structure_after_r2SCAN": {"cell_angstrom": [10.5, 10.5, 28.0], "elements": "Si O O O O Si O Si O O O O O O O O Si O O O O Si Si O Si Si Si Si O O O O O O O O O Si O O O Si Si O O O Si O Si Si Si Si O O Si O O O O O O O Si Si O O Si Si O Si O O Hf O O O Hf O O Hf O Hf Hf Hf O O O Hf Hf Hf O O O O O O O O O O O Hf O Hf Hf O O O Hf Hf O Hf O Hf O O O O O Hf Hf O O O O O Hf O O O O Hf Hf O Hf O O O O O O O Hf Hf O O O Bi O Bi Sn Sn O O O", "tags": "11111001100110100000000001110111011111111100100110011011011010110000000121211111112121121212121212212222112111111121222221222111221221112222122211111111111", "positions_angstrom": [[2.587, 10.353, 11.224], [6.266, 8.639, 12.404], [0.18, 1.527, 16.511], [2.46, 9.43, 12.477], [4.084, 10.27, 10.582], [8.188, 0.898, 6.892], [1.486, 5.811, 5.243], [4.804, 10.37, 15.047], [0.752, 7.924, 10.463], [5.612, 6.841, 7.24], [10.018, 4.666, 8.502], [1.695, 6.756, 12.537], [8.098, 0.445, 12.469], [2.063, 1.444, 7.863], [8.942, 9.135, 10.256], [3.98, 1.221, 5.914], [5.26, 0.381, 6.485], [0.76, 6.857, 7.558], [5.217, 0.581, 8.086], [10.128, 4.132, 5.996], [8.543, 2.496, 7.219], [6.962, 6.324, 8.038], [1.515, 7.2, 6.152], [6.756, 0.891, 6.08], [4.861, 9.972, 9.194], [1.875, 6.815, 10.933], [0.622, 1.849, 11.308], [9.503, 1.269, 15.466], [9.312, 0.175, 5.918], [5.467, 3.078, 13.393], [9.095, 6.691, 11.507], [3.352, 4.393, 13.399], [3.102, 7.544, 6.366], [2.363, 1.583, 11.524], [0.629, 4.67, 17.345], [6.078, 9.209, 15.059], [6.324, 9.5, 9.844], [2.058, 4.504, 14.428], [1.681, 10.229, 9.906], [0.202, 1.729, 9.726], [6.394, 5.695, 9.401], [5.978, 7.985, 13.862], [1.259, 4.335, 5.956], [4.125, 8.691, 8.501], [1.495, 5.592, 9.888], [7.865, 5.227, 7.173], [2.407, 1.551, 6.233], [9.811, 8.8, 12.618], [9.487, 10.343, 12.974], [0.943, 5.465, 8.379], [9.067, 4.085, 7.251], [7.788, 9.152, 9.161], [0.545, 4.598, 13.804], [0.387, 9.993, 7.782], [9.798, 8.078, 11.132], [5.336, 0.62, 16.387], [1.448, 0.438, 5.537], [4.065, 4.005, 10.564], [9.442, 2.426, 14.35], [7.754, 7.709, 8.471], [-0.067, 3.137, 11.902], [8.077, 10.421, 8.237], [9.816, 3.63, 13.348], [5.022, 4.593, 13.793], [0.643, 8.482, 5.6], [5.111, 9.277, 6.161], [0.287, 9.986, 6.159], [4.492, 8.036, 7.044], [2.027, 2.975, 5.499], [0.948, 0.635, 8.783], [1.867, 4.512, 7.459], [5.399, 4.951, 15.286], [8.089, 9.663, 21.064], [2.23, 5.98, 15.12], [4.208, 9.656, 22.55], [3.235, 4.339, 17.146], [9.506, 8.09, 18.413], [5.626, 9.452, 18.309], [8.547, 4.582, 13.238], [2.508, 8.02, 14.012], [3.07, 6.184, 19.0], [7.105, 9.844, 17.032], [0.255, 0.901, 22.161], [1.786, 2.778, 17.257], [6.974, 0.914, 20.781], [5.561, 6.037, 18.216], [3.352, 9.727, 15.196], [5.506, 0.909, 22.174], [2.068, 6.072, 17.181], [2.846, 6.147, 21.07], [8.219, 8.232, 16.837], [1.4, 9.649, 22.588], [8.308, 4.366, 16.772], [4.209, 6.15, 22.552], [3.306, 7.784, 16.937], [1.401, 6.146, 22.589], [1.153, 8.56, 15.325], [6.654, 6.162, 22.602], [1.404, 2.648, 22.588], [0.22, 9.863, 18.111], [4.259, 4.406, 20.586], [0.257, 7.899, 22.165], [4.255, 0.904, 20.589], [0.256, 4.399, 22.164], [4.933, 5.72, 10.734], [3.091, 2.622, 18.978], [4.212, 2.658, 22.543], [4.934, 0.507, 13.544], [9.616, 1.087, 18.446], [1.916, 9.403, 16.98], [4.462, 7.502, 13.992], [4.327, 0.909, 18.359], [0.748, 7.456, 17.774], [9.422, 4.295, 18.405], [9.502, 0.913, 20.577], [5.52, 2.522, 18.324], [9.506, 7.908, 20.581], [4.259, 7.898, 20.592], [9.459, 9.662, 22.535], [5.505, 4.409, 22.176], [8.092, 6.162, 21.07], [9.599, 10.416, 14.577], [6.977, 7.91, 20.784], [6.655, 2.66, 22.596], [6.651, 9.66, 22.594], [8.242, 9.849, 18.858], [4.582, 4.202, 18.558], [0.359, 2.62, 18.742], [1.728, 0.899, 20.773], [9.46, 6.157, 22.543], [8.328, 2.633, 18.97], [8.09, 2.663, 21.066], [2.845, 9.65, 21.071], [8.679, 6.204, 18.879], [4.434, 7.802, 18.565], [8.32, 0.941, 16.577], [9.503, 4.411, 20.58], [1.732, 7.898, 20.78], [6.976, 4.416, 20.786], [1.728, 4.398, 20.775], [2.006, 3.147, 15.256], [9.462, 2.659, 22.537], [5.508, 7.906, 22.179], [2.844, 2.65, 21.066], [2.687, 0.888, 17.172], [3.46, 7.033, 10.628], [5.544, 5.531, 12.552], [9.243, 6.526, 13.616], [7.209, 7.009, 14.208], [6.976, 5.916, 16.433], [6.236, 0.056, 12.072], [4.313, 2.61, 11.889], [0.181, 0.6, 12.189], [3.108, 9.514, 18.903], [5.742, 1.596, 10.991]]}, "run_times": ["melt and quench of 2 cells with the learned potential PET-MAD, 64 runs (155 atoms): 1,879 to 5,284 s each on 4 vCPUs (AMD EPYC, Intel Xeon).", "r²SCAN relaxation, 128 runs (155 atoms): 81 to 1,087 s each on 16 vCPUs (AMD EPYC, Intel Xeon).", "HSE06 single point, 4 runs (155 atoms): 502 to 830 s each on 16 vCPUs (AMD EPYC, Intel Xeon)."]}